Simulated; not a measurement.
{"formula": "V2W3Cr", "space_group": "Cmmm", "property": "optical response and colour of a metal", "method": {"name": "r²SCAN", "program": "dft", "known_error": "In our tests on 21 metals, its reflectance near 633 nm missed the measured one by 4 percentage points in the median, but by 19 to 28 in copper, TiN and AuAl₂, and in an earlier test by 38 in VN."}, "notes": ["The spectrum is that of independent particles, without local fields or spin–orbit coupling. The free electrons' damping isn't calculated, but taken as 0.1 eV. The transitions between bands are smeared by 0.1 eV, and their lifetimes, which would smooth peaks and dips, are left out.", "A reflectance is a flat surface's at normal incidence, and the colour is that of its mirror reflection in daylight. They and ε are means over polarisations. The film is free-standing and has that mean ε, and the sunlight is AM1.5G. The sphere is far smaller than the wavelength, and a value for a range is a mean over photon energy.", "The lowest plasmon is taken as the first energy at which ε₁ rises through zero with an ε₂ under 2, or under 5 if that zero is sharp. The strongest peak of energy loss can lie far higher. Over 8 eV ε₁ often grazes zero, so the plasmon can be many eV wide, and another zero could have counted. Its energy hasn't been tested against measurement.", "The remaining notes are on the crystal's structure and ground state.", "r²SCAN puts the magnetic metals Cr, Fe and Co too low in energy beside many of their compounds, so one that has been made can seem unstable, most of all where that element is among its competing phases."], "values": {"unscreened_plasma_energy_of_free_electrons_eV": 6.51, "least_unscreened_plasma_energy_over_polarisations_eV": 6.26, "polarisation_of_plasmon_and_onset": "none, as they are those of the mean ε", "lowest_plasmon_eV": 12.28, "interband_onset_eV": null, "reflectance_percent": {"450 nm": 56, "550 nm": 57, "633 nm": 55, "650 nm": 55}, "permittivity_at_633_nm": {"ε1": 3.9, "ε2": 25}, "interband_ε2": {"0.5 eV": 49, "0.75 eV": 38, "1 eV": 35, "1.25 eV": 37, "1.5 eV": 29, "2 eV": 25, "3 eV": 22, "5 eV": 24}, "colour_CIELAB": {"L*": 80, "a*": -1, "b*": 0, "C*": 1}, "sunlight_absorbed_by_an_opaque_piece_percent": 36, "daylight_through_a_10_nm_film_percent": 16, "width_of_hyperbolic_range_eV": 0.0, "absorption_of_a_small_sphere_in_water_um2_per_um3": {"400 to 700 nm": 10, "700 to 1350 nm": 4.4}, "mean_interband_ε2_from_800_to_2500_nm": 37}, "structure": {"cell": {"a": 4.306, "b": 12.922, "c": 6.102}, "sites": [["V", "2a", 0, 0, 0], ["V", "2d", 0, 0, 0.5], ["V", "4i", 0, 0.3329, 0], ["W", "4l", 0, 0.5, 0.2523], ["W", "8n", 0, 0.1677, 0.2534], ["Cr", "4j", 0, 0.3333, 0.5]], "relaxed_in": "r²SCAN", "starting_structure": "a calculated one from the Alexandria database"}, "ground_state": {"method": "r²SCAN", "program": "dft", "energy_above_hull_meV_per_atom": 56, "magnetic_order": "none"}, "notes_on_the_results": {"notes": ["The free electrons' plasma energy is 6.51 eV (6.5 along a, 6.3 along b and 6.7 along c). The mean ε₁ first rises through zero at 1.79 eV, but with an ε₂ of 24 that is too damped to count as a plasmon. The lowest zero that is sharp, or has little loss, is the plasmon at 12.28 eV.", "Up to 8 eV, the mean ε₂ of the transitions between bands has a local peak of 24 at 5.0 eV. It is already over 1 at 0.3 eV, the lowest energy that is looked at, so no onset is given. A clear window, in which it stays under 1 just above the plasmon, is looked for only where the plasmon lies under 5 eV.", "Between 0.5 and 5 eV, a small sphere of it in water absorbs with its most prominent peak at 4.44 eV, where its cross-section for each volume is 27 μm² per μm³ and ε is −0.42 + 17i. The sphere's plasmon needs ε₁ near −3.5 and a small ε₂.", "From 2.62 eV to 2.74 eV, ε₁ is negative for one polarisation and positive for another, and that is the widest of several such stretches. But to count as hyperbolic it has to be larger in size than ε₂ in both, and no such range is 0.05 eV wide. Within that stretch it comes nearest at 2.68 eV, where ε is 0.89 + 24i along a, 0.73 + 25i along b and −0.21 + 24i along c."]}, "run_times": {"this_property": ["r²SCAN single point with independent-particle optics (12 atoms, 360 k-points, 180-point k-mesh for the optics, 197 bands, k·p interpolation between the k-points): 4.9 min on 4 vCPUs (Intel Xeon)."]}}